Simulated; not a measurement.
{"formula": "Tm4(Te4O10)(SO4)4", "space_group": "P-1", "property": "orbital make-up of the electronic states", "method": {"name": "r²SCAN, with Löwdin's projections of the states", "program": "our DFT code", "known_error": "In our tests on 61 crystals, our DFT code and VASP agreed within 0.05 eV on a centre and 1 point on a share nine times in ten, but another choice of orbitals often changes a share by 10 to 60% of itself, and typically moves a centre by 0.1 eV, or by 0.3 for an early metal's d and 0.7 for a metal's p."}, "notes": ["Our DFT code projects the states on free atoms' orbitals, made orthogonal by Löwdin's method, and our own script averages over energy, so counts and shares are approximate.", "A shell's centre is the mean energy of the middle 80% of its filled states, over all its element's atoms, and its marks are the means around their 10% and 90% points. Its count includes its share of the bonds, so a formally empty shell has one too.", "What a shell has below the lowest energy that is counted, as in the 2s bands of N, O and F, is left out, so its count can be short.", "Energies are from the valence-band top, and states are counted down to −12 eV, or −17 for Te 5s. A shell may have gaps between its marks, so its centre is a mean and needn't be a level. Weight in a distant band can pull a mark far out, and the centre too.", "The shares of the highest filled and the lowest empty state are means over any states that are degenerate with them. Those within 0.3 eV can differ, since a flatter band nearby can outweigh that state.", "The rest of the states lies in shells that aren't named, such as most elements' outer s, or in no orbital, as between the atoms. Most metals' empty p shells aren't projected on, so their neighbours' counts and shares take in part of that weight.", "The d shell of Tm is wide enough to take in part of the neighbours' states, so its weight in the filled states can be too high.", "These states are calculated without spin–orbit coupling, which would split Te 5p.", "The remaining notes are on the crystal's structure and ground state.", "Tm is calculated as trivalent, with its 4f electrons held in the core, so their moment and levels are left out. Its PAW file is pslibrary's, regenerated with an added f projector that was set by agreement with VASP.", "Tm's empty 4f level may really lie below the conduction band, and narrow the gap.", "The gap in r²SCAN is usually too narrow, unless a real 4f level lies inside it.", "The ground state's values with spin–orbit coupling are our DFT code's without it, plus the changes that VASP finds in r²SCAN, since our DFT code can't add it with our PAW files that hold 4f electrons in the core."], "values": {"filled_shells": {"Tm 5d": {"electrons_per_atom": 1.2, "centre_eV": -3.63, "lower_mark_eV": -7.9, "upper_mark_eV": -0.9}, "Te 5s": {"electrons_per_atom": 1.4, "centre_eV": -7.62, "lower_mark_eV": -10.3, "upper_mark_eV": -0.7}, "Te 5p": {"electrons_per_atom": 1.9, "centre_eV": -3.67, "lower_mark_eV": -5.7, "upper_mark_eV": -0.9}, "S 3p": {"electrons_per_atom": 1.2, "centre_eV": -6.37, "lower_mark_eV": -6.8, "upper_mark_eV": -4.0}, "O 2p": {"electrons_per_atom": 4.9, "centre_eV": -2.6, "lower_mark_eV": -6.7, "upper_mark_eV": -0.5}}, "shares_within_0.3_eV_of_the_valence_band_top_percent": {"O 2p": 86, "Te 5p": 6, "Te 5s": 5, "Tm 5d": 1, "the rest": 2}, "shares_within_0.3_eV_of_the_conduction_band_bottom_percent": {"Te 5p": 64, "O 2p": 16, "Tm 5d": 3, "the rest": 17}, "shares_of_the_highest_filled_state_percent": {"O 2p": 79, "Te 5s": 9, "Te 5p": 8, "Tm 5d": 1, "the rest": 2}, "shares_of_the_lowest_empty_state_percent": {"Te 5p": 62, "O 2p": 14, "Tm 5d": 4, "the rest": 18}}, "structure": {"cell": {"a": 5.354, "b": 8.223, "c": 13.249, "alpha": 88.67, "beta": 87.47, "gamma": 72.76}, "sites": [["Tm", "2i", 0.0958, 0.2303, 0.3793], ["Tm", "2i", 0.2339, 0.2257, 0.8737], ["Te", "2i", 0.4495, 0.573, 0.3641], ["Te", "2i", 0.4581, 0.4447, 0.1164], ["S", "2i", 0.1152, 0.0839, 0.1263], ["S", "2i", 0.2684, 0.0779, 0.6211], ["O", "2i", 0.0526, 0.1891, 0.2185], ["O", "2i", 0.1294, 0.5886, 0.1327], ["O", "2i", 0.1034, 0.9835, 0.8925], ["O", "2i", 0.1505, 0.1667, 0.7147], ["O", "2i", 0.1534, 0.1968, 0.0426], ["O", "2i", 0.1498, 0.9443, 0.5978], ["O", "2i", 0.2172, 0.2068, 0.5383], ["O", "2i", 0.2534, 0.5659, 0.5768], ["O", "2i", 0.3092, 0.4016, 0.332], ["O", "2i", 0.3583, 0.944, 0.1391], ["O", "2i", 0.3898, 0.406, 0.9619], ["O", "2i", 0.4086, 0.419, 0.7727], ["O", "2i", 0.4473, 0.9947, 0.3685]], "relaxed_in": "r²SCAN", "starting_structure": "a measured one from the Crystallography Open Database"}, "ground_state": {"method": "r²SCAN", "program": "our DFT code", "energy_above_hull_meV_per_atom": 0, "magnetic_order_without_4f_moments": "none"}, "run_times": {"this_property": ["Our DFT code, r²SCAN single point with density of states (38 atoms, 60 k-points, 385-point k-mesh for the density of states): 2.7 min on 16 vCPUs (AMD EPYC)."]}}